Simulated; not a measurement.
{"formula": "Na3YSc2Te6", "space_group": "C2/m", "property": "Bader charges", "method": {"name": "r²SCAN+rVV10, with Bader's analysis of the density", "program": "our DFT code", "known_error": "In our tests on over 100 crystals, our DFT code's and VASP's mean charges of an element differed by 0.01 e in the median, and by about 0.3 e at most, in perchlorates, where our DFT code's match a calculation with all the electrons."}, "notes": ["A Bader charge is not an oxidation state: in a salt it's usually smaller, and in an alloy it also counts how the atoms share the space.", "Our own script averages the atoms' charges, and gives any maximum of the density on a bond between two like atoms of a non-metal or metalloid to those atoms.", "The values leave out spin–orbit coupling.", "The remaining notes are on the crystal's structure and ground state.", "Without spin–orbit coupling, a narrow gap in r²SCAN+rVV10 of a compound of Sb, Te, Hg or Tl can be too wide as well as too narrow.", "With spin–orbit coupling a gap in r²SCAN+rVV10 is usually too narrow, so it needn't be nearer the real one than the gap without."], "values": {"mean_charges_e": {"Na": 0.85, "Y": 1.87, "Sc": 1.72, "Te": -1.31}, "mean_basin_volumes_Å3": {"Na": 10.0, "Y": 16.2, "Sc": 12.0, "Te": 47.0}}, "structure": {"cell": {"a": 7.405, "b": 12.828, "c": 7.816, "beta": 108.43}, "sites": [["Na", "2a", 0, 0, 0], ["Na", "4g", 0, 0.3376, 0], ["Y", "2d", 0, 0.5, 0.5], ["Sc", "4h", 0, 0.1674, 0.5], ["Te", "4i", 0.2304, 0, 0.7266], ["Te", "8j", 0.2484, 0.3275, 0.7274]], "relaxed_in": "r²SCAN+rVV10", "starting_structure": "a calculated one from the Alexandria database"}, "ground_state": {"method": "r²SCAN+rVV10", "program": "our DFT code", "energy_above_hull_meV_per_atom": 5, "magnetic_order": "none"}, "run_times": {"this_property": ["Our DFT code, r²SCAN+rVV10 single point with Bader charges (12 atoms, 5×5×5 k-mesh): 12 s on 16 vCPUs (Intel Xeon)."]}}